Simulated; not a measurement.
{"formula": "Zn2V2O7", "space_group": "C2/c", "property": "point defect", "of": {"defect": "N on O's site", "site": ["O", "8f", 0.2156, 0.2703, 0.3618]}, "method": {"name": "r²SCAN supercell at one k-point, searched from several starting structures in PBEsol, corrected for its size, and set against HSE06's band edges", "program": "VASP 6.6.1, with our DFT code for the band edges and the permittivity, and pydefect 0.10.1 for the correction", "known_error": "Twenty-four acceptors' levels were 0.26 eV from measured ones on average, and mostly too deep; formation energies were 0.5 eV off for Schottky and Frenkel pairs, nearly all in halides, and a like calculation of neutral oxygen vacancies was 0.8 eV off."}, "notes": ["N₂ and O₂ are taken as no richer than at 1000 K and 1 bar, and all else is at 0 K.", "Each charge's spin was chosen in PBEsol, at a k-point that splits degenerate levels, so a higher one may be the true one. Only the nearest neighbours are listed, so longer bonds may be left out. In such a compound of V, HSE06's gap may be too wide as well as too narrow, and the levels' depths err with it. The edges' error also passes into the formation energies of charged states, and of those with a shallow or localised carrier.", "The remaining notes are on the crystal's structure and ground state.", "In our tests on thirteen oxides of pentavalent V, the gap in r²SCAN was from 13% narrower than the measured one to 30% wider, and more often wider."], "caution": "Some of these results are doubtful; see the notes after them.", "values": {"host_band_gap_eV": 4.04, "stable_charges": [1, 0, -1], "transition_levels": [{"charges": "+1/0", "above_valence_band_eV": 1.04, "below_conduction_band_eV": 3.0}, {"charges": "0/-1", "above_valence_band_eV": 1.93, "below_conduction_band_eV": 2.11}], "formation_energy_with_fermi_level_at_valence_band_top_eV": {"+1": 2.49, "0": 3.53, "-1": 5.46}, "formation_energy_with_fermi_level_in_mid_gap_eV": 3.44, "growth_for_these_energies": {"favours_the_defect": "most", "chemical_potentials_from_elements_at_0_K_eV": {"N": -1.03, "O": -2.27}, "in_equilibrium_with": ["N₂ gas at 1000 K and 1 bar", "solid Zn₃V₂O₈ from the Materials Project", "solid V₅O₉"]}, "unpaired_electrons": {"+1": 2, "0": 1, "-1": 0}, "capture_of_a_carrier": {"charge_before": 0, "captures": "electron", "zero_phonon_line_eV": 2.11, "relaxation_energy_eV": 0.79, "mean_phonon_energy_meV": 82, "huang_rhys_factor": 9.7, "classical_barrier_to_nonradiative_capture_eV": 0.54, "emission_peak_if_radiative_eV": 1.32, "emission_width_at_300_K_eV": 0.63}}, "structure": {"cell": {"a": 7.47, "b": 8.262, "c": 10.1, "beta": 111.62}, "sites": [["Zn", "8f", 0.1773, 0.0744, 0.4791], ["V", "8f", 0.2436, 0.255, 0.7936], ["O", "4e", 0, 0.6879, 0.25], ["O", "8f", 0.1108, 0.096, 0.105], ["O", "8f", 0.2156, 0.2703, 0.3618], ["O", "8f", 0.2169, 0.4163, 0.1143]], "relaxed_in": "r²SCAN", "starting_structure": "a calculated one from the Materials Project"}, "ground_state": {"method": "r²SCAN", "program": "our DFT code", "energy_above_hull_meV_per_atom": 0, "magnetic_order": "none"}, "notes_on_the_results": {"notes": ["Charges from +1 to −1 were calculated, in a supercell of 88 atoms whose images lie 10.1 Å apart. There, at one mean-value k-point, away from Γ, VASP relaxed nine defect structures with PBEsol, and then, with r²SCAN, the best at each charge that the defect held. A relaxation stops, often at its first step in the second functional, once it is predicted to gain under 4 meV more in the first or 8 meV in the second, and that gain is counted. One that runs out of steps may have up to 50 meV left. The size correction (after Kumagai and Oba) uses a static permittivity of 8.7 to 10.6 by axis. Of three sites it is on the one that is lowest at a charge of −1, by 0.07 and 0.21 eV in PBEsol. Its other charges were started only there, and on another site its levels may differ. Of the four sites that O has, only three were calculated.", "Aligned by the mean electrostatic potential, HSE06's valence-band top lies 0.78 eV below r²SCAN's, and its conduction-band bottom 0.50 eV above r²SCAN's, whose gap is 2.76 eV with the supercell's settings. Unless it is said below, a deep level stays put while those edges move, so its depth changes by that edge's shift.", "At a charge of −1, it has 1 V at 1.70 Å and 2 Zn at 1.92 to 1.98 Å, where O had 1 V at 1.72 Å and 2 Zn at 1.98 to 2.09 Å. At a charge of 0, with one unpaired electron and 67% of the atoms' spin on one N, it has 1 V at 1.82 Å and 2 Zn at 1.96 to 2.04 Å, where O had 1 V at 1.72 Å and 2 Zn at 1.98 to 2.09 Å. At a charge of +1, with two unpaired electrons and 52% of the atoms' spin on one N, it has 1 V at 1.89 Å and 2 Zn at 2.00 to 2.12 Å, where O had 1 V at 1.72 Å and 2 Zn at 1.98 to 2.09 Å.", "At a charge of 0 the defect can capture an electron from the conduction-band bottom, which frees 2.11 eV. The atoms then move, by 1.7 amu^½ Å in mass-weighted distance, and give 0.79 eV to phonons, so the emission peaks at 1.32 eV. Of that relaxation, 0.24 eV is the correction for the cell's size, mostly for the ions' polarisation beyond it. The motion and its forces are only those within the cell. By the forces that set off that motion, the phonons' mean energy is 82 meV, and so the Huang–Rhys factor is 9.7. That makes the band 0.60 eV wide at half its height in the cold, and 0.63 eV at 300 K. The two states' parabolas cross 0.54 eV up, which is the classical barrier to capture without light. Any error in HSE06's gap passes into these energies. Stiff modes rule the phonons' mean energy, so the Huang–Rhys factor is a lower bound. The electron is taken from its band's edge, though by this method it first traps itself in this crystal, by 0.33 eV, which would lower the zero-phonon line by as much. In our tests in GaN, this method's emission peaks were 0.15 to 0.9 eV too low."]}, "run_times": {"this_property": ["Our DFT code, r²SCAN single point (22 atoms, 30 k-points): 11 s on 4 vCPUs (AMD EPYC).", "Our DFT code, HSE06 single point with band energies (22 atoms, 30 k-points, bands at 2 k-points): 1.9 min on 16 vCPUs (AMD EPYC).", "Our DFT code, r²SCAN single point with band energies (22 atoms, 75 k-points, bands at 4 k-points): 13 s on 4 vCPUs (AMD EPYC).", "Our DFT code, r²SCAN DFPT Γ-point phonons, permittivity and Born charges with their ground state (22 atoms, 48 k-points, further k-points of its own for the field's response): 45 s on 16 vCPUs (AMD EPYC).", "pydefect, finite-size charge corrections, 17 runs: 2 to 4 s each on 4 vCPUs, summing to 45 s.", "Its runs, timed or not, include those on the perfect crystal, and any on an element, but not those behind its hull of competing phases."]}}